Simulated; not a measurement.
{"formula": "YZnGe", "space_group": "P-6m2", "property": "relaxed structure and formation energy", "method": {"name": "r²SCAN", "program": "dft", "known_error": "On alloys and other crystals with few anions or none in our tests, it missed measured formation enthalpies by 0.05 eV per atom and volumes by 1.5% on average. Its competing phases and elements may have used any of our builds. Put on one zero, their energies agreed within 0.13 meV per atom in nine of ten, but about one magnetic run in fifty ended in another state."}, "notes": ["A learned potential took the relaxation's first steps, and DFT finished it. No distortion of lower symmetry was looked for, except any that an order of spins or orbitals brings, so the crystal may be unstable against one.", "The hull is built from a list of measured and predicted phases of these elements, in the same method. Most of those were relaxed by a learned potential and then loosely by DFT, which in a few left the potential's cell as it was.", "In our tests the cohesive energies of 22 transition metals missed by 0.4 eV per atom on average, and a compound carries its elements' errors in proportion.", "The states at the Fermi level are averaged over about 0.1 eV.", "The formation energy is relative to hcp Y (ferromagnetic in r²SCAN, unlike the real metal; the moments lower that metal by about 40 meV per Y atom), hcp Zn and diamond Ge."], "values": {"formation_energy_eV_per_atom": -0.751, "energy_above_hull_meV_per_atom": 25, "cohesive_energy_eV_per_atom": 3.91, "band_gap_eV": 0.0, "states_at_fermi_level_per_eV_per_atom": 0.38, "unenhanced_sommerfeld_coefficient_mJ_per_K2_per_mol_of_atoms": 0.89, "density_g_per_cm3": 6.2, "volume_Å3_per_atom": 20.24, "magnetic_order": "none", "dimensions_of_bonding": 3, "is_polar": false, "nearest_neighbours_Å": {"Zn–Ge": 2.39, "Y–Zn": 3.15}, "neighbours": {"Y": "6 Zn at 3.15 Å and 6 Ge at 3.15 Å", "Zn": "3 Ge at 2.39 Å and 6 Y at 3.15 Å", "Ge": "3 Zn at 2.39 Å and 6 Y at 3.15 Å"}, "lowest_mixture_of_other_formulas": [{"formula": "Y2Zn5Ge", "space_group": "Cmcm", "share_of_atoms": 0.356, "formation_energy_eV_per_atom": -0.537, "structure_is_from": "Alexandria"}, {"formula": "Y4Zn5Ge6", "space_group": "Cmc2_1", "share_of_atoms": 0.333, "formation_energy_eV_per_atom": -0.639, "structure_is_from": "the Materials Project"}, {"formula": "YGe", "space_group": "Cmcm", "share_of_atoms": 0.311, "formation_energy_eV_per_atom": -0.977, "structure_is_from": "the Materials Project"}], "energy_above_that_mixture_meV_per_atom": -43}, "structure": {"cell": {"a": 4.143, "c": 4.085}, "sites": [["Y", "1a", 0, 0, 0], ["Zn", "1d", "1/3", "2/3", 0.5], ["Ge", "1f", "2/3", "1/3", 0.5]], "relaxed_in": "r²SCAN", "before_relaxation": {"source": "a calculated one from the Alexandria database", "space_group": "P-6m2", "cell": {"a": 4.183, "c": 4.072}, "sites": [["Y", "1a", 0, 0, 0], ["Zn", "1d", "1/3", "2/3", 0.5], ["Ge", "1f", "2/3", "1/3", 0.5]]}}, "notes_on_the_results": {"notes": ["The crystal lies 25 meV per atom above another structure of this formula, one from the Materials Project in space group P6_3/mmc. That structure has a formation energy of −0.776 eV per atom and 20.2 Å³ per atom, and is listed with 12 atoms in its primitive cell. On its own mesh of k-points, that structure's gap is zero in r²SCAN. The Materials Project or the COD lists a sample in that space group.", "The relaxed crystal is itself among the listed phases, one built by analogy with a form of YZnSi.", "No lower state came from starting with parallel spins."]}, "run_times": {"relaxation_and_ground_state": ["The learned potential PET-MAD, first guess at the structure, which DFT may not use (3 atoms): 11 s on 4 vCPUs (AMD EPYC).", "r²SCAN single point, 4 runs (3 atoms): from 4 s (9×9×9 k-mesh, light settings) to 7 s (9×9×9 k-mesh, spin-polarised, light settings) on 4 vCPUs (AMD EPYC), summing to 23 s.", "r²SCAN relaxation (3 atoms, 9×9×9 k-mesh, 5 steps): 10 s on 4 vCPUs (AMD EPYC).", "r²SCAN relaxation (3 atoms, 16×16×16 k-mesh, 5 steps): 11 s on 16 vCPUs (AMD EPYC).", "r²SCAN single point with band energies (3 atoms, 10×10×10 k-mesh, bands at 278 k-points): 10 s on 4 vCPUs (AMD EPYC).", "Together these used 6.5 vCPU-minutes."]}}